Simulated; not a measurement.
{"formula": "CaMgPtIn", "space_group": "Amm2", "property": "optical response and colour of a metal", "method": {"name": "r²SCAN", "program": "dft", "known_error": "In our tests on 21 metals, its reflectance near 633 nm missed the measured one by 4 percentage points in the median, but by 19 to 28 in copper, TiN and AuAl₂, and in an earlier test by 38 in VN."}, "notes": ["The spectrum is that of independent particles, without local fields or spin–orbit coupling. The free electrons' damping isn't calculated, but taken as 0.1 eV. The transitions between bands are smeared by 0.1 eV, and their lifetimes, which would smooth peaks and dips, are left out.", "A reflectance is a flat surface's at normal incidence, and the colour is that of its mirror reflection in daylight. They and ε are means over polarisations. The film is free-standing and has that mean ε, and the sunlight is AM1.5G. The sphere is far smaller than the wavelength, and a value for a range is a mean over photon energy. The dip is the lowest clear local minimum from 390 to 750 nm, and its place is only rough.", "The lowest plasmon is taken as the first energy at which ε₁ rises through zero with an ε₂ under 2, or under 5 if that zero is sharp. The strongest peak of energy loss can lie far higher. Over 8 eV ε₁ often grazes zero, so the plasmon can be many eV wide, and another zero could have counted. Its energy hasn't been tested against measurement."], "structure": {"cell": {"a": 8.21, "b": 4.223, "c": 10.366}, "sites": [["Ca", "2a", 0, 0, 0], ["Ca", "2b", 0.5, 0, 0.124], ["Mg", "4c", 0.1945, 0, 0.7166], ["Pt", "2a", 0, 0, 0.283], ["Pt", "2b", 0.5, 0, 0.8371], ["In", "4c", 0.2985, 0, 0.4143]], "relaxed_in": "r²SCAN", "starting_structure": "a calculated one from the Open Quantum Materials Database"}, "values": {"unscreened_plasma_energy_of_free_electrons_eV": 4.02, "least_unscreened_plasma_energy_over_polarisations_eV": 3.2, "polarisation_of_plasmon_and_onset": "along b", "lowest_plasmon_eV": 11.2, "interband_onset_eV": null, "reflectance_percent": {"450 nm": 51, "550 nm": 47, "633 nm": 57, "650 nm": 59}, "permittivity_at_633_nm": {"ε1": -5.3, "ε2": 11}, "dip_in_reflectance": {"wavelength_nm": 520, "reflectance_percent": 46}, "interband_ε2": {"0.5 eV": 110, "0.75 eV": 63, "1 eV": 31, "1.25 eV": 22, "1.5 eV": 15, "2 eV": 11, "3 eV": 13, "5 eV": 3.4}, "plasmonic_quality_−ε1/ε2_at_633_nm": 0.46, "colour_CIELAB": {"L*": 75, "a*": 7, "b*": -2, "C*": 7}, "sunlight_absorbed_by_an_opaque_piece_percent": 37, "daylight_through_a_10_nm_film_percent": 36, "width_of_hyperbolic_range_eV": 0.0, "absorption_of_a_small_sphere_in_water_um2_per_um3": {"400 to 700 nm": 20, "700 to 1350 nm": 6.0}, "mean_interband_ε2_from_800_to_2500_nm": 42}, "ground_state": {"method": "r²SCAN", "program": "dft", "energy_above_hull_meV_per_atom": 13, "magnetic_order": "none"}, "notes_on_the_results": {"notes": ["The free electrons' plasma energy is 4.02 eV (3.7 along a, 4.9 along b and 3.2 along c). The plasmon is given for light polarised along b, where the crystal conducts best. With the transitions between bands, the lowest plasmon lies at 11.20 eV, where that polarisation's ε₁ rises through zero and ε₂, with the free electrons' part, is 0.90.", "Up to 8 eV, the mean ε₂ of the transitions between bands has local peaks of 116 at 0.4 eV and 14 at 2.8 eV. For light polarised along b, the ε₂ of the transitions between bands is already over 1 at 0.3 eV, the lowest energy that is looked at, so no onset is given. A clear window, in which it stays under 1 just above the plasmon, is looked for only where the plasmon lies under 5 eV.", "At 633 nm, by axis, ε is −7.3 + 6.5i along a, −9.3 + 18i along b and 0.74 + 10i along c. Depending on the polarisation, it reflects 66% along a, 64% along b and 41% along c, a contrast of 24 points by the unrounded values.", "Between 0.5 and 5 eV, a small sphere of it in water absorbs with its most prominent peak at 4.81 eV, where its cross-section for each volume is 120 μm² per μm³ and ε is −2.9 + 3.5i for the polarisation that absorbs most. The sphere's plasmon needs ε₁ near −3.5 and a small ε₂.", "From 1.92 eV to 2.73 eV, ε₁ is negative for one polarisation and positive for another, and that is the widest of several such stretches. But to count as hyperbolic it has to be larger in size than ε₂ in both, and no such range is 0.05 eV wide. Within that stretch it comes nearest at 2.44 eV, where ε is −0.15 + 12i along a, −3.5 + 12i along b and 3.6 + 13i along c.", "The remaining notes are on the crystal's structure and ground state.", "The crystal lies 13 meV per atom above another structure of this formula, one from OQMD in space group Cmc2_1."]}, "run_times": {"this_property": ["r²SCAN single point with independent-particle optics (8 atoms, 400 k-points, 200-point k-mesh for the optics, 124 bands, k·p interpolation between the k-points): 1.9 min on 4 vCPUs (AMD EPYC)."]}}